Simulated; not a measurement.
{"formula": "MgRu2O8", "space_group": "P1", "property": "magnetic ordering temperature, exchange couplings and magnons", "method": {"name": "r²SCAN+rVV10 fit to collinear orders' energies, with a classical Monte Carlo", "program": "The DFT code and UppASD 6.0.2", "known_error": "On insulators in our tests, it came within a quarter of the measured ordering temperature for 8 of 17, and was mostly too high."}, "notes": ["These values belong to the calculated collinear order, which may well not be the real one, and another order would have others.", "The couplings are from the energies of collinear orders, with the relaxed crystal held. 14 runs were made, in cells of up to 22 atoms. The k-meshes have 60 to 64 points.", "They are fitted to E = −Σ J e·e over pairs of unit vectors, so a positive J favours parallel spins. There are 7 couplings, out to 9.1 Å, which take in those of longer bonds. They have as many terms as there are energies, so nothing tests the fit.", "The Curie–Weiss temperature is much rougher than an ordering temperature, and can have the wrong sign where couplings compete.", "A coupling's neighbours are the number of such pairs that an atom of its first site has, on average.", "With the same couplings, quantum spins S would have mean-field and Curie–Weiss temperatures (S + 1)/S times as large as these classical ones.", "An element's sites are numbered as they come in the structure.", "The remaining notes are on the crystal's structure and ground state.", "Without a U, the gap in r²SCAN+rVV10 of a compound with moments on an open d shell can be several times too narrow.", "r²SCAN+rVV10 can choose the wrong magnetic order, or give one to a crystal that really has none."], "caution": "The crystal's structure or ground state is in some doubt; see the notes after the results.", "values": {"curie_temperature_K": 47, "mean_field_temperature_K": 64, "curie_weiss_temperature_K": 64, "model_keeps_the_order": true, "magnon_bandwidth_meV": 28, "spin_wave_stiffness_meV_Å2": 95, "exchange_stiffness_pJ_per_m": 0.43, "mean_spins_with_what_they_induce_μB": {"Ru2": 2.0}, "chief_couplings": [{"pair": "Ru2–Ru2", "distance_Å": 5.47, "neighbours": 2, "J_meV": 4.0}, {"pair": "Ru2–Ru2", "distance_Å": 5.57, "neighbours": 2, "J_meV": 0.73}, {"pair": "Ru2–Ru2", "distance_Å": 6.12, "neighbours": 2, "J_meV": 0.98}, {"pair": "Ru2–Ru2", "distance_Å": 6.87, "neighbours": 2, "J_meV": 0.82}, {"pair": "Ru2–Ru2", "distance_Å": 7.3, "neighbours": 2, "J_meV": 1.28}, {"pair": "Ru2–Ru2", "distance_Å": 7.38, "neighbours": 2, "J_meV": 0.02}, {"pair": "Ru2–Ru2", "distance_Å": 9.07, "neighbours": 2, "J_meV": 0.38}]}, "structure": {"cell": {"a": 5.471, "b": 5.574, "c": 6.873, "alpha": 70.9, "beta": 72.42, "gamma": 67.31}, "sites": [["Mg", "1a", 0, 0, 0], ["Ru", "1a", 0.3112, 0.2655, 0.4913], ["Ru", "1a", 0.6865, 0.6615, 0.0789], ["O", "1a", 0.0498, 0.2632, 0.7068], ["O", "1a", 0.2395, 0.1875, 0.3024], ["O", "1a", 0.3554, 0.5736, 0.4053], ["O", "1a", 0.3842, 0.8596, -0.0062], ["O", "1a", 0.5913, 1.0347, 0.5695], ["O", "1a", 0.7882, 0.7722, 0.2443], ["O", "1a", 0.773, 0.314, 0.1177], ["O", "1a", 0.9264, 0.7649, 0.8604]], "relaxed_in": "r²SCAN+rVV10", "starting_structure": "a calculated one from the Materials Project"}, "ground_state": {"method": "r²SCAN+rVV10", "program": "dft", "energy_above_hull_meV_per_atom": 245, "magnetic_order": "ferromagnetic", "kind_of_order_is_decided_in_this_method": false}, "notes_on_the_results": {"notes": ["All of one atom's couplings add up to: Ru2 +16.4 meV.", "In the model this order is stable against every small turn, so no spiral, canting or other order lies lower.", "The magnons are from linear spin-wave theory without anisotropy. Their stiffness is the geometric mean of three principal values that run from 51 to 160 meV Å².", "The remaining notes are on the crystal's structure and ground state.", "The crystal's relaxation moved far from the starting structure.", "The crystal's strongest bonds, judged by their lengths, formed layers before its relaxation, and now form a three-dimensional network.", "Started from a learned potential's guess instead, DFT relaxes the crystal into another form, with space group P1 and 13.56 Å³ per atom, which is 43 meV per atom lower.", "Another structure of this formula, one from the Materials Project in space group C2/m, lies 84 meV per atom below the crystal.", "The ground state leaves out spin–orbit coupling, which is strong on Ru, and can change or remove the moments, and with them the order and any gap."]}, "run_times": {"this_property": ["r²SCAN+rVV10 single point, 14 runs (22 atoms, spin-polarised): from 19 s to 28 s (both of those: 64 k-points) on 16 vCPUs (AMD EPYC), summing to 5.5 min.", "UppASD, classical Heisenberg Monte Carlo temperature scan with the model's ground state and spin waves (1 spin and 7 couplings per cell, supercells of some thousands of spins): 15 s on 16 vCPUs (Intel Xeon).", "Together these used 93 vCPU-minutes."]}}